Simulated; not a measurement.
{"formula": "Mg2GaSbN4", "space_group": "Pmn2_1", "property": "point defect", "of": {"defect": "O on N's site", "site": ["N", "2a", 0, 0.3436, 0.1298]}, "method": {"name": "HSE06 supercell at one k-point, with the atoms held where r²SCAN left them after a search in PBEsol, and corrected for its size", "program": "VASP 6.6.1, with our DFT code for the band gap and the permittivities, and pydefect 0.10.1 for the correction"}, "notes": ["VASP then ran HSE06 on four of the defect's structures and on the perfect cell, with the atoms held. Those are the states that were stable in r²SCAN or might become so, and the hybrid hasn't tested any other charge. The valence-band top is the perfect cell's highest level, moved by r²SCAN's step from its k-point to the true top, and the gap of 2.6 eV is HSE06's by our DFT code. These values leave out spin–orbit coupling, which hardly changes the ground state's gap.", "Only the nearest neighbours are listed, so longer bonds may be left out.", "The remaining notes are on the crystal's structure and ground state.", "The gap in r²SCAN is typically 20 to 30% too narrow, by our tests."], "caution": "Some of these results are doubtful; see the notes after them.", "values": {"host_band_gap_eV": 2.64, "stable_charges": [1, 0], "further_charges_may_be_stable": true, "transition_levels": [{"charges": "+1/0", "above_valence_band_eV": 2.61, "below_conduction_band_eV": 0.03, "kind": "shallow donor"}]}, "structure": {"cell": {"a": 6.55, "b": 5.872, "c": 5.34}, "sites": [["Mg", "4b", 0.2497, 0.1658, 0], ["Ga", "2a", 0, 0.3377, 0.4949], ["Sb", "2a", 0, 0.6579, 0.9945], ["N", "2a", 0, 0.3436, 0.1298], ["N", "2a", 0, 0.6499, 0.6212], ["N", "4b", 0.2482, 0.1757, 0.6063]], "relaxed_in": "r²SCAN", "starting_structure": "a calculated one from the Alexandria database"}, "ground_state": {"method": "r²SCAN", "program": "our DFT code", "energy_above_hull_meV_per_atom": 0, "magnetic_order": "none"}, "notes_on_the_results": {"notes": ["Charges from +1 to −1 were calculated, in a supercell of 64 atoms whose images lie 10.3 Å apart. There, at one mean-value k-point, away from Γ, VASP relaxed 14 defect structures with PBEsol, and then, with r²SCAN, the best at each charge that the defect held. A relaxation stops, often at its first step in the second functional, once it is predicted to gain under 4 meV more in the first or 8 meV in the second, and that gain is counted. One that runs out of steps may have up to 50 meV left. The size correction (after Kumagai and Oba) uses a static permittivity of 7.9 to 9.8 by axis. Of three sites it is on the one that is lowest at a charge of +1, by 0.00 and 0.11 eV in PBEsol. Its other charges were started only there, and on another site its levels may differ.", "As the Fermi level rises through the gap, the defect's charge goes from +1 to 0. (+1/0) is shallow: no deeper state of its electron was found, and a hydrogen-like model with a calculated band mass of 0.2 free-electron masses binds it by roughly 0.034 eV. No negative state was found to be stable in the gap (but no starting structure put a second electron into the first one's distortion).", "Counting from the valence-band top, the study from r²SCAN's energies, in the same gap, has (+1/0) at 2.37 eV. That study's energy at a charge of 0 isn't plain r²SCAN's, whose self-interaction tends to spread a carrier. The trapped electron's energy is taken from its orbital, as calculated in the same structure without that carrier. Not all of that study's levels are settled.", "At a charge of +1, it has 1 Sb at 2.04 Å, 1 Ga at 2.06 Å and 2 Mg at 2.08 Å, where N had 1 Ga at 1.95 Å, 1 Sb at 1.98 Å and 2 Mg at 2.06 Å.", "A shallow level's depth isn't the hybrid's own, since the model takes its mass and permittivity from the study in r²SCAN. HSE06 often makes so wide a gap too narrow, by a few tenths of an eV or, in the widest, by over 2 eV, so levels may lie further from one edge or both than is given, and one just inside the true gap may be missed."], "on_the_method": {"known_error": "Twenty donors' levels were 0.13 eV from measured ones on average, but the eight deeper than 0.1 eV were 0.3 off and the worst 1.2."}}, "run_times": {"this_property": ["Our DFT code, r²SCAN single point (16 atoms, 48 k-points): 5 s on 4 vCPUs (AMD EPYC 9R45).", "Our DFT code, HSE06 single point with band energies (16 atoms, 54 k-points, bands at 2 k-points): 60 s on 16 vCPUs (AMD EPYC).", "Our DFT code, r²SCAN single point with band energies (16 atoms, 108 k-points, bands at 4 k-points): 16 s on 4 vCPUs (AMD EPYC).", "Our DFT code, r²SCAN DFPT Γ-point phonons, permittivity and Born charges with their ground state (16 atoms, 72 k-points, 336-point k-mesh for the density and further k-points of its own for the field's response): 1.8 min on 16 vCPUs (AMD EPYC).", "pydefect, finite-size charge corrections, 19 runs: 2 to 3 s each on 4 vCPUs (Intel Xeon), summing to 39 s.", "Its runs, timed or not, include those on the perfect crystal, and the semilocal search for the defect's structures."]}}